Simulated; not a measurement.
{"formula": "AgHg2GaS4", "space_group": "I-42m", "property": "point defect", "of": {"defect": "Si on Ga's site"}, "method": {"name": "r²SCAN supercell at one k-point, searched from several starting structures in PBEsol, corrected for its size, and set against HSE06's band edges", "program": "VASP 6.6.1, with our DFT code for the band edges and the permittivity, and pydefect 0.10.1 for the correction", "known_error": "Twenty donors' levels were 0.15 eV from measured ones on average, but the seven deeper than 0.1 eV were 0.4 off and the worst 1.4; formation energies were 0.5 eV off for Schottky and Frenkel pairs, nearly all in halides, and a like calculation of neutral oxygen vacancies was 0.8 eV off."}, "notes": ["Only the nearest neighbours are listed, so longer bonds may be left out.", "The remaining notes are on the crystal's structure and ground state.", "r²SCAN puts Cu's and Ag's filled d levels too high, so such a compound's gap is typically 0.6 to 1.1 eV too narrow, and can close."], "caution": "Some of these results are doubtful; see the notes after them.", "values": {"host_band_gap_eV": 1.19, "stable_charges": [1, 0], "transition_levels": [{"charges": "+1/0", "above_valence_band_eV": 1.18, "below_conduction_band_eV": 0.01, "kind": "shallow donor"}], "formation_energy_with_fermi_level_at_valence_band_top_eV": {"+1": -0.96, "0": 0.22}, "formation_energy_with_fermi_level_in_mid_gap_eV": -0.37, "growth_for_these_energies": {"favours_the_defect": "most", "chemical_potentials_from_elements_at_0_K_eV": {"Si": -1.32, "Ga": -1.49}, "in_equilibrium_with": ["the phases into which the crystal would decompose, in its place", "elemental Hg", "solid HgS from the Materials Project", "solid AgGaS₂ from the Materials Project", "solid SiS₂ from the Materials Project", "solid Ag₂HgSiS₄ (structure by analogy)"]}}, "structure": {"cell": {"a": 5.841, "c": 11.124}, "sites": [["Ag", "2a", 0, 0, 0], ["Hg", "4d", 0, 0.5, 0.25], ["Ga", "2b", 0, 0, 0.5], ["S", "8i", 0.2304, 0.2304, 0.3856]], "relaxed_in": "r²SCAN", "starting_structure": "a calculated one, made by putting other elements into a structure from the Materials Project or the Crystallography Open Database and relaxing it with the learned potential PET-OMat"}, "ground_state": {"method": "r²SCAN", "program": "our DFT code", "energy_above_hull_meV_per_atom": 18, "magnetic_order": "none"}, "notes_on_the_results": {"notes": ["Charges from +1 to −1 were calculated, in a supercell of 48 atoms whose images lie 10.8 Å apart. There, at one mean-value k-point, away from Γ, VASP relaxed ten defect structures with PBEsol, and then, with r²SCAN, the best at each charge that the defect held. A relaxation stops, often at its first step in the second functional, once it is predicted to gain under 4 meV more in the first or 8 meV in the second, and that gain is counted. One that runs out of steps may have up to 50 meV left. The size correction (after Kumagai and Oba) uses a static permittivity of 13.5 to 19.1 by axis, from our DFT code's perturbation theory with r²SCAN. That functional gives this crystal a direct gap of only 0.53 eV, so the permittivity is a rough one, from a coarse k-mesh that avoids the points of high symmetry.", "Aligned by the mean electrostatic potential, HSE06's valence-band top lies 0.43 eV below r²SCAN's, and its conduction-band bottom 0.24 eV above r²SCAN's, whose gap is 0.52 eV with the supercell's settings. These values leave out spin–orbit coupling, which hardly changes the ground state's gap. Unless it is said below, a deep level stays put while those edges move, so its depth changes by that edge's shift.", "The level (+1/0) is shallow: no deeper state of its electron was found by a search that began in PBEsol, and a hydrogen-like model with a calculated band mass of 0.11 free-electron masses binds it by under 0.01 eV.", "At a charge of +1, it has 4 S at 2.15 Å, where Ga had 4 S at 2.29 Å.", "These energies put the crystal 18 meV per atom above its competing phases of other formulas, which is within the functional's error, so it is taken as level with them, which narrows the chemical potentials' range or fixes them.", "At a charge of −1 the extra electrons spread widely from each of the search's usual starting structures that settled in PBEsol, whose conduction band lies too low. So three distorted starting structures were relaxed again at a k-point where that band lies 0.64 eV higher. The lowest structure that kept those electrons localised was relaxed in r²SCAN at the usual k-point, and kept them there too.", "With the Fermi level at the valence-band top, the formation energy is 3.92 eV at a charge of −1. By these runs that charge is never stable, and in a larger cell the defect may not keep it.", "With the Fermi level less than 0.96 eV above the valence-band top its energy is below zero, so it would form until it had pushed the Fermi level back."]}, "run_times": {"this_property": ["Our DFT code, HSE06 single point with band energies (8 atoms, 75 k-points, bands at 1 k-point): 32 s on 16 vCPUs (AMD EPYC).", "Our DFT code, r²SCAN single point with band energies (8 atoms, 5×5×5 k-mesh, bands at 4 k-points): 8 s on 4 vCPUs (AMD EPYC).", "Our DFT code, r²SCAN DFPT permittivity and Born charges with their ground state (8 atoms, 75 k-points): 8.0 min on 4 vCPUs (AMD EPYC).", "Our DFT code, r²SCAN DFPT Γ-point phonons with their ground state (8 atoms, 75 k-points): 7.8 min on 16 vCPUs (AMD EPYC).", "pydefect, finite-size charge corrections, 10 runs: 2 s each on 4 vCPUs (Intel Xeon), summing to 20 s.", "Its runs, timed or not, include those on the perfect crystal, and any on an element, but not those behind its hull of competing phases."]}}